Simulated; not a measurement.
{"formula": "BaCaSn2O6", "space_group": "Pmn2_1", "property": "dielectric response", "method": {"name": "r²SCAN perturbation theory, at 0 K", "program": "dft", "known_error": "In our tests against measurements, in r²SCAN, electronic permittivities of main-group and closed-shell compounds were typically 4% too high (65 crystals), and static ones under 20 were 4% off (85, mostly measured at room temperature)."}, "notes": ["The indices and the reflectance, at normal incidence, hold well below the gap and above the vibrations, and the polarisability is by Clausius and Mossotti's relation. A single permittivity is a mean over directions, and the single index and the reflectance follow from the mean electronic permittivity. The principal indices are listed lowest first, and the birefringence is their spread.", "Tensors have x along a and y in the plane of a and b, and a Born tensor is that of the atom at its site's listed position, with a row for each direction of the field. An element's sites are numbered in the structure's order.", "The listed frequencies are harmonic, at Γ and transverse, with each degenerate set given once. Stability away from Γ wasn't calculated.", "The static permittivity is for a cell that keeps its shape, so it leaves out any part from a piezoelectric strain.", "The values leave out spin–orbit coupling.", "The remaining notes are on the crystal's structure and ground state.", "The gap of an oxide of Zn, Cd, In or tetravalent Sn in r²SCAN is often half the real one."], "values": {"static_permittivity": 16.6, "electronic_permittivity": 4.18, "ionic_permittivity": 12.4, "refractive_index": 2.04, "principal_refractive_indices": [2.039, 2.046, 2.048], "birefringence": 0.008, "reflectance_below_the_gap": 0.118, "electronic_polarisability_Å3_per_formula_unit": 16.4, "static_permittivity_tensor": [[17.5, 0, 0], [0, 16.2, 0], [0, 0, 16.1]], "electronic_permittivity_tensor": [[4.16, 0, 0], [0, 4.19, 0], [0, 0, 4.18]], "born_charges_e": [{"site": "Ba", "mean": 2.7, "tensor": [[2.63, 0, 0], [0, 2.62, 0.08], [0, 0.06, 2.85]]}, {"site": "Ca", "mean": 2.47, "tensor": [[2.44, 0, 0], [0, 2.5, -0.11], [0, -0.09, 2.47]]}, {"site": "Sn", "mean": 4.33, "tensor": [[4.32, -0.11, 0.24], [-0.04, 4.36, 0.13], [-0.36, -0.12, 4.32]]}, {"site": "O1", "mean": -2.33, "tensor": [[-3.13, 0, 0], [0, -1.73, 0.06], [0, 0.05, -2.12]]}, {"site": "O2", "mean": -2.28, "tensor": [[-3.04, 0, 0], [0, -1.9, -0.08], [0, -0.05, -1.89]]}, {"site": "O3", "mean": -2.28, "tensor": [[-1.84, 0.02, -0.1], [0, -2.55, -0.62], [-0.12, -0.57, -2.45]]}, {"site": "O4", "mean": -2.33, "tensor": [[-1.93, -0.12, -0.07], [-0.1, -2.56, 0.63], [-0.09, 0.64, -2.52]]}], "infrared_active_frequencies_cm-1": [94, 103, 112, 124, 141, 145, 150, 154, 155, 165, 169, 190, 199, 213, 229, 245, 247, 248, 253, 260, 262, 267, 276, 280, 291, 313, 326, 326, 330, 348, 368, 387, 387, 401, 429, 450, 484, 484, 598, 603, 615, 625, 715, 736], "permittivity_that_each_adds": [0.53, 0.05, 0.12, 0.14, 0.35, 0.43, 0.01, 1.42, 0.13, 0.09, 0.27, 0.59, 0.38, 0.3, 0.01, 1.08, 0.1, 0.41, 0.74, 0.01, 0.14, 0.14, 1.65, 0.49, 0.16, 0.8, 0.0, 0.94, 0.04, 0.03, 0.01, 0.01, 0.0, 0.02, 0.0, 0.01, 0.0, 0.0, 0.03, 0.32, 0.24, 0.24, 0.0, 0.01], "other_optical_frequencies_cm-1": [85, 130, 146, 157, 188, 251, 257, 296, 312, 475, 602, 616, 685], "highest_polar_longitudinal_frequency_cm-1": 743}, "structure": {"cell": {"a": 8.077, "b": 5.786, "c": 5.717}, "sites": [["Ba", "2a", 0, 0.2429, 0], ["Ca", "2a", 0, 0.702, 0.4816], ["Sn", "4b", 0.2489, 0.7552, 0.998], ["O", "2a", 0, 0.2803, 0.5459], ["O", "2a", 0, 0.7591, 0.9039], ["O", "4b", 0.2039, 0.9614, 0.2895], ["O", "4b", 0.2177, 0.4923, 0.2402]], "relaxed_in": "r²SCAN", "starting_structure": "a calculated one from the Open Quantum Materials Database"}, "ground_state": {"method": "r²SCAN", "program": "dft", "energy_above_hull_meV_per_atom": 46, "magnetic_order": "none"}, "notes_on_the_results": {"notes": ["Of the 12.4 that the ions add to the mean permittivity, 1.65 comes from the vibration at 276 cm⁻¹ (kinetic energy 67% O and 29% Sn), 1.42 from that at 154 cm⁻¹ (79% Ca and 12% O) and 1.08 from that at 245 cm⁻¹ (68% Sn and 31% O). The lowest vibration that adds 0.1 or more is at 94 cm⁻¹ (57% O, 25% Ba and 18% Ca), and adds 0.53. The polar vibrations' mean frequency, weighted by what each adds and taken over inverse squares, is 196 cm⁻¹.", "The lowest optical vibration's kinetic energy is 41% Ba, 32% O, 15% Ca and 12% Sn, and the highest one's 100% O."]}, "run_times": {"this_property": ["r²SCAN DFPT Γ-point phonons, permittivity and Born charges with their ground state (20 atoms, 72 k-points, further k-points of its own for the field's response): 2.1 min on 16 vCPUs (Intel Xeon)."]}}